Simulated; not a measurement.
{"formula": "Nb2C", "space_group": "Pnma", "property": "dilute substitutional solute", "of": {"solute": "Cu"}, "method": {"name": "r²SCAN supercell, relaxed in a fixed cell and corrected for its strain", "program": "dft", "known_error": "In pure non-magnetic metals, plain r²SCAN missed 22 measured heats of solution by 0.13 eV on average and up to 0.5, 32 changes of volume by 0.6 Å³ and up to 3.8, with transition metals' the worst, and 18 bindings with a vacancy by 0.07 eV and up to 0.2, and all three heats at saturation were 0.3 to 0.7 eV too high; no compound was checked."}, "notes": ["One atom of Cu took the place of one of Nb or C in a supercell of 72 atoms that repeats every 10.0 Å, and the atoms were relaxed in the fixed cell. Each of three unlike sites was calculated.", "An element's sites are numbered in the order in which the structure lists them."], "structure": {"cell": {"a": 10.973, "b": 3.093, "c": 4.976}, "sites": [["Nb", "4c", 0.0461, 0.25, 0.246], ["Nb", "4c", 0.2033, 0.25, 0.7348], ["C", "4c", 0.3757, 0.25, 0.4902]], "relaxed_in": "r²SCAN", "starting_structure": "a calculated one from the Materials Project"}, "values": {"replaces": "Nb", "site": ["Nb", "4c", 0.2033, 0.25, 0.7348], "heat_of_solution_from_its_element_eV": 2.6, "chemical_potential_of_the_replaced_atom_for_that_heat_from_its_element_eV": -0.29, "heat_of_solution_at_saturation_eV": 2.6, "change_of_volume_Å3_per_solute_atom": -4.0}, "ground_state": {"method": "r²SCAN", "program": "dft", "energy_above_hull_meV_per_atom": 0, "magnetic_order": "none"}, "notes_on_the_results": {"notes": ["Its heat of solution on Nb2 is 2.60 eV, counted from fcc Cu (space group Fm-3m). That is for the growth of the host that favours the solute most, with a chemical potential, counted from the element at 0 K, of −0.29 eV for Nb, in equilibrium with solid Nb₆C₅ from the Materials Project. The heat would be 2.89 eV on Nb1 and 3.38 eV on C, in the growth that favours each. So those differences needn't be site preferences. The Cu prefers the site of Nb2 to that of C by 1.36 eV where the host is grown poorest in Nb, and the site of Nb2 to that of C by 0.49 eV where it is poorest in C. None of the compounds of Cu that were calculated would form first in that growth, so the heat at saturation is the same. The higher the heat at saturation, the less dissolves.", "With the Cu on Nb2, relaxing moves the nearest atoms: 3 C by 0.02 Å inwards on average. The Cu ends 0.02 Å off the site, and as nearest neighbours has 3 C at 2.17 to 2.20 Å. By the cell's stress and the host's bulk modulus, each atom of Cu would shrink the crystal by 4.0 Å³, or 28% of a mean atom's volume. The Cu has next to no moment.", "On Nb1 the Cu would change the volume by −3.3 Å³, and has 3 C at 2.22 to 2.25 Å. On C it would change the volume by +10.3 Å³, and has 6 Nb at 2.33 to 2.51 Å.", "No site between the atoms was calculated. Each cell was relaxed again after the Cu had been pushed 0.3 Å off its place, so that no symmetry could hold it. That gained no more than 0.02 eV. A lower form may still have been missed. Zero-point motion and the entropy of vibrations are left out."]}, "run_times": {"this_property": ["Choice of a supercell: 2 s on 16 vCPUs (Intel Xeon).", "r²SCAN single point, 9 runs: from 10 s (12 atoms, 864 k-points) to 3.0 min (72 atoms, 144 k-points) on 16 vCPUs (AMD EPYC), summing to 14 min.", "r²SCAN relaxation in a fixed cell, 9 runs (72 atoms, 3×3×3 k-mesh): from 53 s (4 steps) to 1.9 min (6 steps) on 16 vCPUs (AMD EPYC), summing to 12 min.", "Together these used 6.8 vCPU-hours.", "Its runs, timed or not, include those on the perfect crystal, but not any shared ones behind its elements' energies and its competing phases."]}}